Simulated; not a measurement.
{"film": "amorphous In–Ga–Zn oxide (In:Ga:Zn = 10:1:1)", "defect": "one added H", "method": "Plane-wave PAW DFT in VASP 6.6.1, with the potentials In_d, Ga_d_GW, Zn, O and H, at 450 eV, in a periodic amorphous cell of about 72 metal atoms, made self-consistent at the one k-point (¼, ¼, ¼). Each run begins with a rough one in PBEsol, which in a charged cell gives a BRMIX warning, as it starts from neutral atoms. Every run is a single point at a structure that r²SCAN relaxed in our DFT code, in a cell that a learned potential had quenched. A defect's structure is a minimum from a search about one site. It needn't be the lowest there, nor its charge the stable one. The cell has one defect for about 100 O, and a uniform background cancels any charge. Its O are matched to the perfect film's by the least movement, which also names any vacant site, and a distance from the defect is from the nearest of that site and its H. r²SCAN and LAK are meta-GGAs, and HSE06 is a screened hybrid. A quadrupole coupling, as NMR sees it, is C_Q = eQV_zz/h, where V_zz is the largest principal value in size of the electric field gradient at the nucleus, with the atoms at rest and no spin. η is that tensor's asymmetry, from 0 to 1, and near 1 the sign of C_Q means little. Q is 2.85783 for ²H, −25.58 for ¹⁷O, 772 for ¹¹⁵In, 107 for ⁷¹Ga and 122 for ⁶⁷Zn, in mb (Pyykkö, Mol. Phys. 116, 1328, 2018), the last good to 8%. The cores are frozen, so their polarisation is left out. The atoms described are any H, any hydroxyl's O, the nearest metal to any H on metal and, where electrons are trapped, the nearby metal or pair of metals whose spheres gain most s electrons in r²SCAN. Beside an H, those must also match the metals that hold the electrons in our DFT code. If that leaves no O or no metal, the most changed one is added, which is that within 4 Å whose 1s level the defect moves most, up or down. In, Ga and Zn count as bonded to O within 2.65, 2.35 and 2.5 Å, and to H within 2.45, 2.2 and 2.25, and H to O within 1.3.", "film's_making": "The film is modelled by 7 cubic, periodic and stoichiometric cells of 177 atoms, with no surface and no hydrogen of their own. A learned potential cooled each from a melt, at 30 K/ps from 1,900 to 700 K, at no pressure. Most compositions were cooled more slowly, but those like this one then tend to crystallise. 1 more of this film's cells was dropped for beginning to crystallise. r²SCAN relaxed the cells to zero pressure, though a cube keeps a shear stress of about 1 GPa, and aged them: it put a vacancy (neutral, and +2) or a proton at each O, or a hydride beside each metal atom, relaxed, undid that and relaxed again, and kept any form that was over 0.04 eV lower with no O–O or metal–metal bond. A wider search can still find lower ones. A sputtered or ALD film isn't made so, and its structure may differ.", "known_errors": "Against PySCF's r²SCAN with all electrons in 11 small molecules, the gradients at In, Ga and Zn were on average 10 to 12% too small with the usual potentials, and 2 to 4% with semicore ones, which free the next s and p shells. With either they were about 4% too small at O, and 3% too large at H. In four cells of amorphous InGaZnO₄, semicore potentials raised In's by 10%, Ga's by 9% and Zn's by 4%. No value here is corrected for that. In five defects' cells with the usual potentials, a cutoff of 600 eV or four k-points moved an element's in r²SCAN by under 1% on average. No larger cell was tried, and no second code has repeated a film.", "lab_check": "Against seven measured couplings of Zn, Ga and O in crystalline oxides and hydroxides, r²SCAN's median miss was 20%, which misses our bar of 15%, LAK's 20% and HSE06's 18%. r²SCAN's were 20 to 26% too small at three Ga, 43% at the one Zn, and up to 17% too large at three O. With semicore potentials, which we tried afterwards, its median miss was 18%. We found none at In or H, or in a film.", "series": "Quadrupole couplings: added H atoms in amorphous In–Ga–Zn oxide (In:Ga:Zn = 10:1:1)", "cell": {"name": "cell 5, site 167", "atoms_with_no_defect": "In60 Ga6 Zn6 O105", "side_Å": 13.35, "film's_density_g/cm³": 6.57}, "charge": "−1", "hydrogen_is": "a hydroxyl", "atoms_within_4_Å_of_the_defect_or_described_below,_by_their_numbers_in_this_cell,_xyz_in_Å": "H 177: 0.00 0.00 0.00; O 106: 0.86 -0.13 0.47; O 121: -1.31 1.14 -0.17; In 11: 0.16 2.03 1.09; Zn 69: 1.73 -1.04 -1.29; O 167: 0.02 -0.89 -2.26; In 24: 0.22 -1.54 1.93; In 6: -1.19 0.86 -2.23; In 7: -1.54 -2.33 -0.79; O 123: -1.69 -0.88 2.23; In 9: -2.88 -0.01 0.69; O 145: 0.25 -3.12 0.49; O 102: 1.75 2.69 -0.13; O 87: 3.16 0.21 -1.29; O 93: 0.56 2.28 -2.64; Zn 70: 2.38 1.89 -1.86; O 174: -1.35 2.46 2.43; O 94: 1.47 -0.73 3.35", "about_this_form": ["A wider search in r²SCAN has since found a lower form at this site and charge.", "In r²SCAN this form's highest filled level lies over the conduction edge or within 0.3 eV of it, so in a larger cell the band may take its electrons.", "Its H is bonded as at charge +1, and metals nearby trap the two further electrons. Except in Ga-rich films with no In, such forms nearly always lie over their site's form at +1 in HSE06, even with the Fermi level at the conduction edge.", "The film doesn't go back once this defect is undone, so its changes include a lasting rearrangement."], "nuclei": [{"nucleus": "²H of atom 177", "is": "a hydroxyl's H", "neighbours_(and_how_many_O_each_metal_has)": "nearest O at 0.987 and 1.74 Å; its O has In at 2.12 Å (5 O), Zn at 2.17 Å (4 O), In at 2.35 Å (6 O)", "C_Q_MHz": {"r²SCAN": 0.224, "LAK": 0.223, "HSE06": 0.226}, "η": {"r²SCAN": 0.01, "LAK": 0.01, "HSE06": 0.01}}, {"nucleus": "¹⁷O of atom 106", "is": "a hydroxyl's O", "neighbours_(and_how_many_O_each_metal_has)": "In at 2.12 Å (5 O), Zn at 2.17 Å (4 O), In at 2.35 Å (6 O); H at 0.987 Å", "from_the_defect_Å": 0.99, "in_the_perfect_film": "Zn at 1.99 Å (4 O), In at 2.03 Å (5 O), In at 2.08 Å (5 O)", "moved_from_there_Å": 0.41, "in_the_perfect_film_in_r²SCAN": {"C_Q_MHz": 4.76, "η": 0.43}, "C_Q_MHz": {"r²SCAN": -3.98, "LAK": -4.43, "HSE06": -3.92}, "η": {"r²SCAN": 0.25, "LAK": 0.25, "HSE06": 0.25}}, {"nucleus": "¹¹⁵In of atom 7", "is": "a metal with a share of the trapped electrons", "neighbours": "O at 2.17, 2.21, 2.34, 2.51 and 2.58 Å; nearest metal In at 3.06 Å", "from_the_defect_Å": 2.91, "in_the_perfect_film": "O at 1.97, 2.08, 2.09, 2.24 and 2.37 Å; nearest metal In at 3.15 Å", "moved_from_there_Å": 0.36, "s_electrons_gained_in_r²SCAN": 0.15, "in_the_perfect_film_in_r²SCAN": {"C_Q_MHz": -374, "η": 0.46}, "C_Q_MHz": {"r²SCAN": -292, "LAK": -313, "HSE06": -316}, "η": {"r²SCAN": 0.97, "LAK": 0.9, "HSE06": 0.93}}], "other_atoms_within_4_Å": {"columns": "the atom (and its neighbours), its distance from the defect in Å, C_Q in MHz in the perfect film in r²SCAN, the same here in r²SCAN, LAK and HSE06, and η here in r²SCAN", "rows": ["O 121 (In3) 1.74 4.64 4.63 4.28 4.94 0.16", "In 11 (6 O, was 5 O) 2.31 202 370 369 390 0.38", "Zn 69 (4 O) 2.40 19.1 30.4 31.2 30.8 0.39", "O 167 (In3Zn) 2.43 2.44 2.89 2.71 3.24 0.39", "In 24 (5 O) 2.47 200 -68 -67 -72 0.42", "In 6 (5 O) 2.67 159 150 148 159 0.74", "O 123 (In3) 2.93 5.02 5.33 4.89 5.73 0.09", "In 9 (5 O, was 6 O) 2.96 -101 136 125 137 0.77", "O 145 (In3Zn) 3.17 3.45 3.30 3.01 3.45 0.78", "O 102 (In3Zn) 3.21 2.62 -2.97 -2.84 3.13 1.00", "O 87 (InZn3) 3.42 -2.08 -1.97 -2.01 -2.05 0.78", "O 93 (In3Zn) 3.53 -3.07 -3.00 -2.82 -3.15 0.89", "Zn 70 (4 O) 3.56 19.3 18.0 18.3 18.4 0.78", "O 174 (In3) 3.71 4.31 4.55 4.27 4.76 0.68", "O 94 (In3) 3.73 3.35 5.23 4.71 5.55 0.65"]}, "run_times": ["r²SCAN ground state, with core levels and field gradients, in VASP, 2 runs (177 to 178 atoms): 794 to 831 s each on 16 vCPUs (AMD EPYC).", "LAK ground state, with core levels and field gradients, in VASP (178 atoms): 867 s on 16 vCPUs (AMD EPYC).", "HSE06 ground state, with core levels and field gradients, in VASP (178 atoms): 4,030 s on 16 vCPUs (AMD EPYC)."]}